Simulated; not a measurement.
{"formula": "Tl2BiInCl6", "space_group": "R3", "property": "orbital make-up of the electronic states", "method": {"name": "r²SCAN+rVV10, with Löwdin's projections of the states", "program": "our DFT code", "known_error": "In our tests on 61 crystals, our DFT code and VASP agreed within 0.05 eV on a centre and 1 point on a share nine times in ten, but another choice of orbitals often changes a share by 10 to 60% of itself, and typically moves a centre by 0.1 eV, or by 0.3 for an early metal's d and 0.7 for a metal's p."}, "notes": ["Our DFT code projects the states on free atoms' orbitals, made orthogonal by Löwdin's method, and our own script averages over energy, so counts and shares are approximate.", "A shell's centre is the mean energy of the middle 80% of its filled states, over all its element's atoms, and its marks are the means around their 10% and 90% points. Its count includes its share of the bonds, so a formally empty shell has one too.", "Energies are from the valence-band top, and states are counted down to −17 eV. A shell may have gaps between its marks, so its centre is a mean and needn't be a level. Weight in a distant band can pull a mark far out, and the centre too.", "The shares of the highest filled and the lowest empty state are means over any states that are degenerate with them. Those within 0.3 eV can differ, since a flatter band nearby can outweigh that state.", "The rest of the states lies in shells that aren't named, such as most elements' outer s, or in no orbital, as between the atoms.", "These states are calculated without spin–orbit coupling, which would split Bi 6p, In 5p and Tl 6p.", "The remaining notes are on the crystal's structure and ground state.", "Without spin–orbit coupling, the gap in r²SCAN+rVV10 of a compound of Pb, Bi or Po can be far wider than the real one, as it is in PbTe and Bi₂Te₃.", "With spin–orbit coupling a gap in r²SCAN+rVV10 is usually too narrow, so it needn't be nearer the real one than the gap without."], "caution": "The crystal's structure or ground state is in some doubt; see the notes after the results.", "values": {"filled_shells": {"Tl 6s": {"electrons_per_atom": 1.9, "centre_eV": -4.18, "lower_mark_eV": -5.5, "upper_mark_eV": -1.7}, "Tl 6p": {"electrons_per_atom": 0.7, "centre_eV": null, "lower_mark_eV": null, "upper_mark_eV": -2.2}, "Bi 6s": {"electrons_per_atom": 2.0, "centre_eV": -10.13, "lower_mark_eV": -14.1, "upper_mark_eV": -3.0}, "Bi 6p": {"electrons_per_atom": 1.8, "centre_eV": null, "lower_mark_eV": null, "upper_mark_eV": -3.1}, "In 5s": {"electrons_per_atom": 1.8, "centre_eV": -2.22, "lower_mark_eV": -5.4, "upper_mark_eV": -0.3}, "In 5p": {"electrons_per_atom": 0.9, "centre_eV": null, "lower_mark_eV": null, "upper_mark_eV": -2.3}, "Cl 3p": {"electrons_per_atom": 5.4, "centre_eV": -2.94, "lower_mark_eV": -4.8, "upper_mark_eV": -1.8}}, "shares_within_0.3_eV_of_the_valence_band_top_percent": {"In 5s": 45, "Cl 3p": 41, "Tl 6s": 3, "Bi 6p": 3, "In 5p": 2, "Bi 6s": 2, "Tl 6p": 2, "the rest": 2}, "shares_within_0.3_eV_of_the_conduction_band_bottom_percent": {"Bi 6p": 32, "Tl 6p": 28, "In 5p": 15, "Cl 3p": 13, "Tl 6s": 1, "Bi 6s": 1, "the rest": 10}, "shares_of_the_highest_filled_state_percent": {"In 5s": 45, "Cl 3p": 41, "In 5p": 4, "Tl 6s": 3, "Bi 6s": 2, "Bi 6p": 2, "Tl 6p": 1, "the rest": 2}, "shares_of_the_lowest_empty_state_percent": {"Tl 6p": 40, "Bi 6p": 24, "In 5p": 14, "Cl 3p": 10, "Tl 6s": 3, "Bi 6s": 1, "the rest": 7}}, "structure": {"cell": {"a": 8.033, "c": 16.4}, "sites": [["Tl", "3a", 0, 0, 0], ["Tl", "3a", 0, 0, 0.4737], ["Bi", "3a", 0, 0, 0.7281], ["In", "3a", 0, 0, 0.2496], ["Cl", "9b", -0.0058, 0.3982, 0.4723], ["Cl", "9b", 0.0847, 0.6798, 0.2922]], "relaxed_in": "r²SCAN+rVV10", "starting_structure": "a calculated one from the Alexandria database"}, "ground_state": {"method": "r²SCAN+rVV10", "program": "our DFT code", "energy_above_hull_meV_per_atom": 100, "magnetic_order": "none"}, "notes_on_the_results": {"notes": ["Part of Tl 6p lies far down, among the s bands, which pull its lower mark down to −15.5 eV, and can pull its centre too, which comes out at −5.36 eV, so neither is given as a value.", "Part of Bi 6p lies far down, among the s bands, which pull its lower mark down to −15.3 eV, and can pull its centre too, which comes out at −5.70 eV, so neither is given as a value.", "Part of In 5p lies far down, among the s bands, which pull its lower mark down to −15.4 eV, and can pull its centre too, which comes out at −5.89 eV, so neither is given as a value.", "The remaining notes are on the crystal's structure and ground state.", "The crystal's relaxation moved far from the starting structure."]}, "run_times": {"this_property": ["Our DFT code, r²SCAN+rVV10 single point with density of states (10 atoms, 4×4×4 k-mesh, 9×9×9 k-mesh for the density of states): 43 s on 16 vCPUs (Intel Xeon)."]}}